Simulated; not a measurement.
{"conductor": "PtAl2 (fluorite)", "space_group": "Fm-3m (225)", "shape": "a free-standing (110) film", "atoms_in_the_bare_cut's_repeat": "Al18Pt9", "nominal_thickness_nm_at_r²SCAN's_lattice": 1.88, "series": ["The (110) films of PtAl2 (fluorite)", "Conductors' bare films of about 1.8 nm in thickness"], "about": "The ballistic conductance counts the channels that are open along the current, with the atoms at rest. It's the most that this perfect periodic structure could pass, with ideal contacts, and isn't a resistivity: a real line conducts far less once it's longer than a mean free path, and roughness can scatter its surface's states most.", "method": "Plane-wave PAW DFT in VASP, in r²SCAN, PBEsol, RPBE and PBEsol+SOC, at 450 eV, with the datasets Al and Pt, about 15 Å of vacuum and no dipole correction. The structure is r²SCAN's, and in PBEsol and RPBE it's scaled evenly to that method's own bulk volume, without being relaxed again. PBEsol+SOC adds spin–orbit coupling to PBEsol's converged potential, without further self-consistency. The self-consistent run, which gives the work function, has a Gaussian smearing of 0.06 eV, and k-points that span 60 Å or more. In its fixed potential we took the bands and their slopes at 88 k-points in r²SCAN. Our own script then continued each level linearly across its cell of that mesh, found the chemical potential at 300 K, and averaged the number of open channels over the electrons' energies. The bulk's values are calculated likewise, along the same direction. The nominal thickness is that of a layer that holds the conductor's atoms at the bulk's mean volume for an atom. The excess energy is at 0 K, over as much of the bulk crystal as its atoms make. 1 fΩ m² is 10⁻¹⁵ Ω m², and one quantum is 77.5 µS.", "structure_found_by": "It's a flat cut through the crystal. It keeps r²SCAN's bulk lattice along its plane, in the shortest repeat. PBEsol relaxed all its atoms, both as cut and from a shaken start with no symmetry. The shaken one ended no lower, to within 8 meV, so r²SCAN then relaxed the other. Longer repeats and other packings weren't searched, so it needn't be the lowest form, and a real film might reconstruct or break up. r²SCAN's relaxation has 0.1 eV of smearing, and k-points that span 40 Å or more. With those it also tried a start with parallel moments and one with mixed signs. No moment of 0.1 μB stayed that lowers the cell by 3 meV, so the final runs start with no spin.", "tests": "Our sums gave free electrons' exact conductance within 1% in one, two and three dimensions, but they can miscount at a node or a small gap, usually upwards, unless the mesh there is very fine. Several metals' bulk conductances are within about 1% of those that a second code, our DFT code, gave by another method, and CoSi's and CuAl2's within 3%. A finer mesh moved most tested bulks' by at most about 1%. In seven films, of Cu, Ru, Mo, NiAl, MoP, CoSi and NbAs, a cutoff of 600 eV, 5 Å more vacuum, denser k-points or a finer mesh for the bands moved r²SCAN's conductance by at most 1.1%, its excess energy by 0.4% and its work function by 0.03 eV (0.7%). ", "lab_check": "The conductance hasn't been checked against measurements. The work functions missed our check, on 24 clean faces of ten elements, in films of 1.5 nm or more, against Derry, Kern and Worth's recommended values (as arXiv:1902.07811 quotes them). On average r²SCAN's were 0.28 eV (5.9%) off, PBEsol's 0.20 eV (4.2%) and RPBE's 0.41 eV (8.7%), mostly too low, where our mark was 5%. Their changes between faces were 38 to 43% off, against a mark of 35%, though about 89% had the right sign.", "results": {"r²SCAN": {"ballistic_conductance_along": {"[1-10]": {"in_quanta_of_2e2_over_h_per_nm_of_width": 16.0, "per_area_of_the_cross_section_per_fOhm_m2": 0.659, "the_bulk's_per_fOhm_m2": 0.89, "over_the_bulk's": 0.74, "quanta_with_the_chemical_potential_shifted_by_eV": {"-0.2": 16.5, "-0.1": 16.2, "+0.1": 15.9, "+0.2": 17.3}, "conductivity_over_the_bulk's_if_all_states_had_one_lifetime": 0.57}, "[001]": {"in_quanta_of_2e2_over_h_per_nm_of_width": 18.1, "per_area_of_the_cross_section_per_fOhm_m2": 0.745, "the_bulk's_per_fOhm_m2": 0.921, "over_the_bulk's": 0.809, "quanta_with_the_chemical_potential_shifted_by_eV": {"-0.2": 18.6, "-0.1": 18.3, "+0.1": 17.0, "+0.2": 16.4}, "conductivity_over_the_bulk's_if_all_states_had_one_lifetime": 0.589}}, "density_of_states_at_the_chemical_potential_per_eV_and_atom_of_the_conductor": 0.399, "the_bulk's_density_of_states": 0.376, "work_function_eV": 4.58, "excess_energy_eV_per_atom": 0.171, "excess_energy_per_nominal_surface_J_m2": 1.5}, "PBEsol": {"lengths_scaled_by": 0.9993, "ballistic_conductance_along": {"[1-10]": {"in_quanta_of_2e2_over_h_per_nm_of_width": 16.0, "per_area_of_the_cross_section_per_fOhm_m2": 0.66, "the_bulk's_per_fOhm_m2": 0.89, "over_the_bulk's": 0.742, "quanta_with_the_chemical_potential_shifted_by_eV": {"-0.2": 16.7, "-0.1": 16.4, "+0.1": 16.1, "+0.2": 17.3}, "conductivity_over_the_bulk's_if_all_states_had_one_lifetime": 0.569}, "[001]": {"in_quanta_of_2e2_over_h_per_nm_of_width": 18.0, "per_area_of_the_cross_section_per_fOhm_m2": 0.742, "the_bulk's_per_fOhm_m2": 0.922, "over_the_bulk's": 0.805, "quanta_with_the_chemical_potential_shifted_by_eV": {"-0.2": 18.6, "-0.1": 18.1, "+0.1": 17.0, "+0.2": 16.9}, "conductivity_over_the_bulk's_if_all_states_had_one_lifetime": 0.584}}, "density_of_states_at_the_chemical_potential_per_eV_and_atom_of_the_conductor": 0.421, "the_bulk's_density_of_states": 0.392, "work_function_eV": 4.58, "excess_energy_eV_per_atom": 0.173, "excess_energy_per_nominal_surface_J_m2": 1.52}, "RPBE": {"lengths_scaled_by": 1.0129, "ballistic_conductance_along": {"[1-10]": {"in_quanta_of_2e2_over_h_per_nm_of_width": 15.6, "per_area_of_the_cross_section_per_fOhm_m2": 0.635, "the_bulk's_per_fOhm_m2": 0.865, "over_the_bulk's": 0.734, "quanta_with_the_chemical_potential_shifted_by_eV": {"-0.2": 16.3, "-0.1": 16.2, "+0.1": 15.6, "+0.2": 16.9}, "conductivity_over_the_bulk's_if_all_states_had_one_lifetime": 0.566}, "[001]": {"in_quanta_of_2e2_over_h_per_nm_of_width": 17.8, "per_area_of_the_cross_section_per_fOhm_m2": 0.724, "the_bulk's_per_fOhm_m2": 0.899, "over_the_bulk's": 0.805, "quanta_with_the_chemical_potential_shifted_by_eV": {"-0.2": 18.5, "-0.1": 17.9, "+0.1": 16.8, "+0.2": 16.7}, "conductivity_over_the_bulk's_if_all_states_had_one_lifetime": 0.59}}, "density_of_states_at_the_chemical_potential_per_eV_and_atom_of_the_conductor": 0.428, "the_bulk's_density_of_states": 0.403, "work_function_eV": 4.4, "excess_energy_eV_per_atom": 0.141, "excess_energy_per_nominal_surface_J_m2": 1.21}, "PBEsol+SOC": {"lengths_scaled_by": 0.9993, "ballistic_conductance_along": {"[1-10]": {"in_quanta_of_2e2_over_h_per_nm_of_width": 14.7, "per_area_of_the_cross_section_per_fOhm_m2": 0.607, "the_bulk's_per_fOhm_m2": 0.857, "over_the_bulk's": 0.709, "quanta_with_the_chemical_potential_shifted_by_eV": {"-0.2": 14.3, "-0.1": 14.8, "+0.1": 14.9, "+0.2": 14.5}, "conductivity_over_the_bulk's_if_all_states_had_one_lifetime": 0.501}, "[001]": {"in_quanta_of_2e2_over_h_per_nm_of_width": 15.1, "per_area_of_the_cross_section_per_fOhm_m2": 0.623, "the_bulk's_per_fOhm_m2": 0.869, "over_the_bulk's": 0.717, "quanta_with_the_chemical_potential_shifted_by_eV": {"-0.2": 13.7, "-0.1": 14.7, "+0.1": 14.7, "+0.2": 13.4}, "conductivity_over_the_bulk's_if_all_states_had_one_lifetime": 0.459}}, "density_of_states_at_the_chemical_potential_per_eV_and_atom_of_the_conductor": 0.442, "the_bulk's_density_of_states": 0.395}}, "agreement_on_the_conductance_per_area": {"[1-10]": {"range_across_methods_as_percent_of_their_mean": 8, "it_is": "below the bulk's in every method"}, "[001]": {"range_across_methods_as_percent_of_their_mean": 17, "it_is": "below the bulk's in every method"}}, "inside_the_film": {"about": "In r²SCAN. The shares of the conductance along [1-10] weigh each state by its projections on the atoms' spheres, which favour d orbitals.", "layers": 9, "spacings_of_the_top_layers_in_the_bulk_and_here_A": [[2.086, 1.991], [2.086, 2.081], [2.086, 2.086]], "percent_of_the_conductance_by_layer_from_the_top": [["Al2Pt", 10.9], ["Al2Pt", 10.7], ["Al2Pt", 10.9], ["Al2Pt", 11.4], ["Al2Pt", 12.1], ["Al2Pt", 11.4], ["Al2Pt", 10.9], ["Al2Pt", 10.7], ["Al2Pt", 10.9]]}, "structure_in_r²SCAN": {"repeat_A": [[4.172, 0.0, 0.0], [0.0, 5.9, 0.0]], "currents'_directions": {"[1-10]": [1.0, 0.0, 0.0], "[001]": [0.0, 1.0, 0.0]}, "atoms_A": [["Pt", 2.086, 2.95, 7.59], ["Al", 0.0, 4.337, 7.618], ["Al", 0.0, 1.563, 7.618], ["Pt", 0.0, 5.9, 9.558], ["Al", 2.086, 1.485, 9.62], ["Al", 2.086, 4.415, 9.62], ["Pt", 2.086, 2.95, 11.692], ["Al", 0.0, 4.434, 11.675], ["Al", 0.0, 1.466, 11.675], ["Pt", 0.0, 5.9, 13.764], ["Al", 2.086, 1.471, 13.768], ["Al", 2.086, 4.429, 13.768], ["Pt", 2.086, 2.95, 15.85], ["Al", 0.0, 4.427, 15.85], ["Al", 0.0, 1.473, 15.85], ["Pt", 0.0, 5.9, 17.936], ["Al", 2.086, 1.471, 17.932], ["Al", 2.086, 4.429, 17.932], ["Pt", 2.086, 2.95, 20.008], ["Al", 0.0, 4.434, 20.025], ["Al", 0.0, 1.466, 20.025], ["Pt", 0.0, 5.9, 22.142], ["Al", 2.086, 1.485, 22.08], ["Al", 2.086, 4.415, 22.08], ["Pt", 2.086, 2.95, 24.11], ["Al", 0.0, 4.337, 24.082], ["Al", 0.0, 1.563, 24.082]]}, "run_times": ["r²SCAN relaxation of a bulk crystal, in VASP, 2 runs (3 atoms): 27 to 54 s each on 16 vCPUs (Intel Xeon).", "r²SCAN bands of a bulk crystal, in VASP (3 atoms): 103 s on 32 vCPUs (Intel Xeon).", "PBEsol relaxation of a bulk crystal, in VASP, 2 runs (3 atoms): 10 to 24 s each on 16 vCPUs (Intel Xeon).", "PBEsol bands of a bulk crystal, in VASP (3 atoms): 41 s on 32 vCPUs (AMD EPYC).", "RPBE relaxation of a bulk crystal, in VASP, 2 runs (3 atoms): 9 to 19 s each on 16 vCPUs (AMD EPYC, Intel Xeon).", "RPBE bands of a bulk crystal, in VASP (3 atoms): 67 s on 32 vCPUs (AMD EPYC).", "PBEsol bands with spin–orbit coupling of a bulk crystal, in VASP (3 atoms): 295 s on 32 vCPUs (Intel Xeon).", "PBEsol relaxation of a film, in VASP, 2 runs (27 atoms): 411 to 843 s each on 32 vCPUs (AMD EPYC, Intel Xeon).", "r²SCAN relaxation of a film, in VASP (27 atoms): 665 s on 32 vCPUs (Intel Xeon).", "r²SCAN single point of a film, in VASP, 2 runs (27 atoms): 1,008 to 1,210 s each on 32 vCPUs (AMD EPYC, Intel Xeon).", "r²SCAN bands of a film, in VASP (27 atoms): 1,600 s on 32 vCPUs (AMD EPYC).", "r²SCAN single point of a bulk crystal, in VASP (3 atoms): 194 s on 16 vCPUs (Intel Xeon).", "PBEsol bands of a film, in VASP (27 atoms): 1,171 s on 32 vCPUs (Intel Xeon).", "PBEsol single point of a bulk crystal, in VASP (3 atoms): 68 s on 16 vCPUs (AMD EPYC).", "RPBE bands of a film, in VASP (27 atoms): 790 s on 32 vCPUs (AMD EPYC).", "RPBE single point of a bulk crystal, in VASP (3 atoms): 63 s on 16 vCPUs (AMD EPYC).", "PBEsol bands with spin–orbit coupling of a film, in VASP (27 atoms): 3,423 s on 32 vCPUs (AMD EPYC)."]}